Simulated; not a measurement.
{"formula": "CrRuO4", "space_group": "Cmmm", "property": "orbital make-up of the electronic states", "method": {"name": "r²SCAN+U (U = 1 eV on Cr), with Löwdin's projections of the states", "program": "our DFT code", "known_error": "In our tests on eleven compounds of Cr to Ni, VASP's U, which acts on other orbitals than our DFT code's, gave the d states 1 to 9 points more of the valence edge, in one made the lowest empty state another band's, and moved the d states' centre up by up to 0.4 eV and the anion's p down by up to 0.6 in the five where those were compared, while another choice of orbitals often changes a share by 10 to 60% of itself."}, "notes": ["Our DFT code projects the states on free atoms' orbitals, made orthogonal by Löwdin's method, and our own script averages over energy, so counts and shares are approximate.", "A shell's centre is the mean energy of the middle 80% of its filled states, over all its element's atoms, and its marks are the means around their 10% and 90% points. Its count includes its share of the bonds, so a formally empty shell has one too.", "What a shell has below the lowest energy that is counted, as in the 2s bands of N, O and F, is left out, so its count can be short.", "Energies are from the Fermi level, and states are counted down to −12 eV. A shell may have gaps between its marks, so its centre is a mean and needn't be a level. Weight in a distant band can pull a mark far out, and the centre too.", "The U lowers the filled states of the shell that it acts on and raises the empty ones, so these figures depend on its size.", "Densities of states are of both spins, and are converged to about 5%, except beside narrow peaks and in dips. Those at the Fermi level are averaged over about 0.1 eV, so beside a steep edge they take in its tail.", "The rest of the states lies in shells that aren't named, such as most elements' outer s, or in no orbital, as between the atoms. Most metals' empty p shells aren't projected on, so their neighbours' counts and shares take in part of that weight.", "The remaining notes are on the crystal's structure and ground state.", "r²SCAN+U can choose the wrong magnetic order, or give one to a crystal that really has none."], "caution": "The crystal's structure or ground state is in some doubt; see the notes after the results.", "values": {"filled_shells": {"Cr 3d": {"electrons_per_atom": 4.0, "centre_eV": -2.93, "lower_mark_eV": -6.4, "upper_mark_eV": -0.7}, "Ru 4d": {"electrons_per_atom": 5.7, "centre_eV": -4.1, "lower_mark_eV": -7.1, "upper_mark_eV": -0.7}, "O 2p": {"electrons_per_atom": 4.8, "centre_eV": -4.15, "lower_mark_eV": -6.8, "upper_mark_eV": -1.4}}, "states_at_the_fermi_level_per_eV_per_atom": 0.34, "mean_states_per_eV_per_atom_in_ranges_from_the_fermi_level": {"−1.5 to 0 eV": 0.6, "−0.3 to 0 eV": 0.43, "0 to 0.3 eV": 0.27, "0 to 1.5 eV": 0.28}, "shares_at_the_fermi_level_percent": {"O 2p": 41, "Ru 4d": 34, "Cr 3d": 23, "the rest": 3}, "states_at_the_fermi_level_per_eV_per_atom_of_its_element": {"Cr 3d": 0.47, "Ru 4d": 0.69, "O 2p": 0.21}}, "structure": {"cell": {"a": 6.368, "b": 6.486, "c": 2.945}, "sites": [["Cr", "2a", 0, 0, 0], ["Ru", "2c", 0.5, 0, 0.5], ["O", "4h", 0.1955, 0, 0.5], ["O", "4i", 0, 0.2987, 0]], "relaxed_in": "r²SCAN+U (U = 1 eV on Cr)", "starting_structure": "a calculated one from the Open Quantum Materials Database"}, "ground_state": {"method": "r²SCAN+U", "program": "our DFT code", "energy_above_hull_meV_per_atom": 7, "magnetic_order": "ferrimagnetic"}, "notes_on_the_results": {"notes": ["Within 1.5 eV of the Fermi level the density of states, per eV and atom and averaged over about 0.1 eV, is highest (0.92) at −1.10 eV. It stays above half of that from −1.73 to −0.68 eV, which reaches beyond those 1.5 eV. Within 1.5 eV of the Fermi level it is lowest (0.16) at +0.90 eV.", "The remaining notes are on the crystal's structure and ground state.", "The electrons with a U may settle in several states, and this is the lowest that a search found in this cell.", "The crystal comes out as a metal with its U, which suits insulators: a U favours moments, and an order of charges or orbitals that would open a gap can be missed.", "The ground state leaves out spin–orbit coupling, which is strong on Ru, and can change or remove the moments, and with them the order and any gap."]}, "run_times": {"this_property": ["Our DFT code, r²SCAN+U single point with density of states (6 atoms, 768 k-points, 4,950-point k-mesh for the density of states, spin-polarised): 32 s on 16 vCPUs (AMD EPYC)."]}}